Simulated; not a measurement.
{"formula": "ZnMn2O4", "space_group": "I4_1/amd", "property": "the optical frequencies, with the atoms that move in each", "method": {"name": "lattice dynamics at Γ, starting from the crystal as relaxed in AM05", "program": "VASP 6.6.1", "run_in": "AM05", "as_run": ["VASP calculated the vibrations at Γ from displacements in AM05, for the relaxed crystal, in its magnetic order and averaged over that order's domains."], "in_general": "The harmonic frequencies at the zone centre of the primitive cell are calculated in the ground state's own method and magnetic order, for a metal or an insulator. They leave out the longitudinal shift, anharmonicity and the rest of the zone, so they can't show that a crystal is stable. Against 15 or more crystals' measurements, r²SCAN's and HSE06's highest frequency was typically 2 or 3% off, more if soft. Our DFT code gives the force constants, or VASP the forces on displaced atoms, from which our own scripts take them. The scripts impose the crystal's symmetry and the acoustic sum rule, and find the modes."}, "notes": ["VASP calculated the vibrations at Γ from displacements in AM05, for the relaxed crystal, in its magnetic order and averaged over that order's domains."], "structure": {"origin_choice": 2, "cell": {"a": 5.673, "c": 9.262}, "sites": [["Zn", "4a", 0, 0.75, 0.125], ["Mn", "8d", 0, 0, 0.5], ["O", "16h", 0, 0.025, 0.2541]], "relaxed_in": "AM05", "starting_structure": "a measured one from the Crystallography Open Database"}, "values": {"lowest_optical_vibration_at_Γ_in_cm⁻¹": 121, "highest_vibration_at_Γ_without_the_longitudinal_shift_in_cm⁻¹": 652}, "notes_on_the_results": {"notes": ["Optical vibrations at Γ in cm⁻¹, each with the element that has the largest share of its kinetic energy: 121 (×2, 68% Mn), 143 (×2, 72% Mn), 153 (49% Zn), 155 (80% Zn), 160 (×2, 88% Zn), 176 (97% Mn), 217 (83% Mn), 223 (×2, 50% O), 247 (70% O), 258 (90% Mn), 270 (×2, 91% O), 281 (100% O), 325 (82% O), 336 (59% Mn), 339 (×2, 62% O), 345 (61% Mn), 391 (100% O), 406 (100% O), 410 (71% O), 456 (83% O), 482 (×2, 97% O), 491 (×2, 67% O), 508 (90% O), 565 (×2, 100% O), 587 (79% O), 595 (×2, 72% O), 611 (98% O), 643 (85% O), 652 (100% O). In a polar crystal these are the transverse frequencies.", "Each element's frequency in cm⁻¹, if one of its atoms moved in every primitive cell, all in step, with the other atoms held, as a root mean square over sites and directions: Zn 194, Mn 292 and O 448. The root mean square of all the frequencies at Γ, with the three acoustic ones as zero, is 380 cm⁻¹."]}, "run_times": {"this_calculation": ["VASP, AM05 forces in one displaced cell for Γ phonons, 11 runs (14 atoms, 144 k-points, spin-polarised): 3.4 to 6.5 min each on 16 vCPUs, summing to 58 min."]}}